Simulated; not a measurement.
{"series": "added Cl (3/4 for each (1×1) cell), on bare bcc (110) faces of the class: metal", "what_changes": "the material, and with it the slab's cell and thickness", "about": "These values are gathered from the members' own records, and the series may have further members that aren't given here. A pair of members is compared in the methods that have both. The methods disagree on it if two put it in opposite orders, each by more than any stated margin, and it's otherwise too close to tell if one is within that margin. Signs are counted likewise. A percentage is null where the mean size is within the margin. Agreement between methods doesn't show that they're right.", "quantities": [{"quantity": "the mean energy of 1/2 Cl₂(g) → Cl(surface), in eV", "methods_and_checks": [{"for": ["bare Fe(110), at 13.0 per nm²"], "about": "r²SCAN+rVV10, on the lowest structures that a search on learned potentials and DFT's relaxations found. A mean or a change counts from the starting surface. The cell keeps the untreated lattice, so a modified layer can be strained. Energies have no zero-point, thermal or spin–orbit terms, and none is a barrier. Against measurements, r²SCAN+rVV10 overbound atoms on metals by a mean 12% of their bonds (28% for halogens), where RPBE erred by 5%, and its shifts of levels were off by 38%. Both missed our marks."}, {"for": ["bare Mo(110), at 10.7 per nm²", "bare Ta(110), at 9.8 per nm²", "bare W(110), at 10.6 per nm²"], "about": "r²SCAN+rVV10, on the lowest structures that a search on learned potentials and DFT's relaxations found. A mean or a change counts from the starting surface. RPBE and rev-vdW-DF2 are single points on the r²SCAN+rVV10 structures and lattice, and of those only rev-vdW-DF2 has dispersion. The cell keeps the untreated lattice, so a modified layer can be strained. Energies have no zero-point, thermal or spin–orbit terms, and none is a barrier. Against measurements, r²SCAN+rVV10 overbound atoms on metals by a mean 12% of their bonds (28% for halogens), where RPBE erred by 5%, and its shifts of levels were off by 38%. Both missed our marks."}], "members": [{"member": "bare Fe(110), at 13.0 per nm²", "note": "Back bonds broken in the cell: 6. Added atoms that lie beneath a neighbour: 2. Atoms other than H, N, O, S and halogens that lie over 1.2 Å from the starting places that they best match: 1 Fe (up to 4.6 Å; 1 lifted by over 1.5 Å, and at most 3.9).", "r²SCAN+rVV10": -2.35, "RPBE": -1.54, "rev-vdW-DF2": -1.94}, {"member": "bare Mo(110), at 10.7 per nm²", "note": "The added atoms lie on the surface, and break none of its back bonds.", "r²SCAN+rVV10": -2.72, "RPBE": -1.93, "rev-vdW-DF2": -2.5}, {"member": "bare Ta(110), at 9.8 per nm²", "note": "The added atoms lie on the surface, and break none of its back bonds.", "r²SCAN+rVV10": -3.4, "RPBE": -2.51, "rev-vdW-DF2": -3.05}, {"member": "bare W(110), at 10.6 per nm²", "note": "The added atoms lie on the surface, and break none of its back bonds.", "r²SCAN+rVV10": -2.65, "RPBE": -1.85, "rev-vdW-DF2": -2.42}], "agreement": {"margin": 0.03, "RPBE against r²SCAN+rVV10": {"on_each_member's_sign": {"agree": 4, "disagree": 0}, "on_each_pair's_order": {"agree": 6, "disagree": 0}, "mean_difference": 0.823, "mean_absolute_difference_as_percent_of_the_mean_size": 29.6, "mean_absolute_difference_in_changes_between_members_as_percent_of_their_mean_size": 9.6}, "rev-vdW-DF2 against r²SCAN+rVV10": {"on_each_member's_sign": {"agree": 4, "disagree": 0}, "on_each_pair's_order": {"agree": 6, "disagree": 0}, "mean_difference": 0.303, "mean_absolute_difference_as_percent_of_the_mean_size": 10.9, "mean_absolute_difference_in_changes_between_members_as_percent_of_their_mean_size": 21.4}}}, {"quantity": "the change of the work function, in eV", "methods_and_checks": [{"for": ["bare Fe(110), at 13.0 per nm²"], "about": "r²SCAN+rVV10, on the lowest structures that a search on learned potentials and DFT's relaxations found. A mean or a change counts from the starting surface. The cell keeps the untreated lattice, so a modified layer can be strained. Energies have no zero-point, thermal or spin–orbit terms, and none is a barrier. Against measurements, r²SCAN+rVV10 overbound atoms on metals by a mean 12% of their bonds (28% for halogens), where RPBE erred by 5%, and its shifts of levels were off by 38%. Both missed our marks. A rebuilt layer's shift of levels depends on the structure that its search ended in, which all the methods share. In 76 such layers a second search moved it by a mean 22% (0.24 eV) in r²SCAN+rVV10, and by up to 2 eV, with a change of sign. It moved 78 plain overlayers' shifts by a mean 4%, and seven of those by 0.05 to 0.5 eV."}, {"for": ["bare Mo(110), at 10.7 per nm²", "bare Ta(110), at 9.8 per nm²", "bare W(110), at 10.6 per nm²"], "about": "r²SCAN+rVV10, on the lowest structures that a search on learned potentials and DFT's relaxations found. A mean or a change counts from the starting surface. RPBE and rev-vdW-DF2 are single points on the r²SCAN+rVV10 structures and lattice, and of those only rev-vdW-DF2 has dispersion. The cell keeps the untreated lattice, so a modified layer can be strained. Energies have no zero-point, thermal or spin–orbit terms, and none is a barrier. Against measurements, r²SCAN+rVV10 overbound atoms on metals by a mean 12% of their bonds (28% for halogens), where RPBE erred by 5%, and its shifts of levels were off by 38%. Both missed our marks."}], "members": [{"member": "bare Fe(110), at 13.0 per nm²", "r²SCAN+rVV10": 1.34, "RPBE": 1.51, "rev-vdW-DF2": 1.34}, {"member": "bare Mo(110), at 10.7 per nm²", "r²SCAN+rVV10": 0.68, "RPBE": 0.68, "rev-vdW-DF2": 0.6}, {"member": "bare Ta(110), at 9.8 per nm²", "r²SCAN+rVV10": -0.94, "RPBE": -0.83, "rev-vdW-DF2": -0.79}, {"member": "bare W(110), at 10.6 per nm²", "r²SCAN+rVV10": 0.14, "RPBE": 0.16, "rev-vdW-DF2": 0.13}], "agreement": {"margin": 0.03, "RPBE against r²SCAN+rVV10": {"on_each_member's_sign": {"agree": 4, "disagree": 0}, "on_each_pair's_order": {"agree": 6, "disagree": 0}, "mean_difference": 0.075, "mean_absolute_difference_as_percent_of_the_mean_size": 9.7, "mean_absolute_difference_in_changes_between_members_as_percent_of_their_mean_size": 8.1}, "rev-vdW-DF2 against r²SCAN+rVV10": {"on_each_member's_sign": {"agree": 4, "disagree": 0}, "on_each_pair's_order": {"agree": 6, "disagree": 0}, "mean_difference": 0.015, "mean_absolute_difference_as_percent_of_the_mean_size": 7.7, "mean_absolute_difference_in_changes_between_members_as_percent_of_their_mean_size": 9.5}}}]}